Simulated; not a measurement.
{"material": "amorphous SiO₂/largely crystalline HfO₂ with an oxide layer of 50% Li and 50% Ti", "family": "dipole layers between amorphous silica and largely crystalline hafnia", "design": {"dopant": "Li", "codopant": "Ti", "share": 50}, "added_cations_1e14_per_cm2": {"Li": 3.63, "Ti": 3.63}, "method": "Learned potentials made this structure. NEP89 quenched the two films, and PET-MAD relaxed them, and then, with every mass set to 25 u, melted the middle of the stack at 5000 K, held it at 3200 K for 4.5 ps, cooled it to 1400 K in 9 ps and then to 100 K, and relaxed it. r²SCAN at 500 eV (PAW, Γ point, dipole correction) then relaxed it for up to 12 steps, towards 0.12 eV/Å. Atoms tagged 0 stayed where the potentials put them, and those tagged 2 moved as one body. The undoped stacks' and crystalline oxides' values were calculated beforehand in the DFT code, with the same PAW files. A threshold shift is the vacuum step of a blank, which is the same stack with a layer of HfO₂, less this stack's.", "check_against_measurements": "This method missed its check: for six elements, differences between mean shifts were 0.32 V off, where 0.25 was allowed and predicting no change gives 0.44. That supports a large change's direction, and not its size. The other quantities are unchecked. No measured shift was compared for Li. Measured with Ti alone, in other stacks: about +0.25 V for 1 nm of its oxide (Maeng et al., Applied Physics Letters 96, 082905, 2010).", "limits": "There is no silicon channel, gate metal or fixed charge, and the layer was put at the interface by hand. The potentials have no explicit long-range electrostatics. PET-MAD's energies favour large dipoles more than r²SCAN's do, so it probably exaggerates differences between layers. The slab's free faces can set its gap. The melt's height is fixed by an assumed volume for each oxide, which the added thickness mostly repeats.", "note": "This is one small glass. Its step scatters from glass to glass by 0.6 to 1.2 V, depending on the layer, so only the mean of many is a prediction. A state's shares are as the DFT code divides it among the atoms, and another division would give other shares.", "zero_of_the_shifts": "The blank only adds HfO₂ to HfO₂, which should shift nothing, yet its vacuum step lies 0.26 ± 0.05 V from that of the stack with no layer, for an unknown cause. So the zero of these shifts is unsure by about that much, and those from the blank were mostly more negative than the measured ones.", "threshold_shift_of_all_cells_V": {"mean": -0.652, "standard_error": 0.075, "cells": 128, "mean_from_the_stack_with_no_layer": -0.387}, "r2SCAN": {"vacuum_step_hafnia_less_silica_eV": 0.774, "slab_gap_eV": 2.587, "highest_filled_state_shares": {"O": 0.96, "Si": 0.0, "Hf": 0.04, "Ti": 0.0, "Li": 0.0}, "lowest_empty_state_shares": {"O": 0.22, "Si": 0.01, "Hf": 0.02, "Ti": 0.74, "Li": 0.0}, "threshold_shift_V": -1.919, "largest_force_left_eV_per_angstrom": 0.116, "dopants": {"Li": {"effective_coordination_number": 3.87, "oxygen_bond_angstrom": 2.007, "share_of_its_oxygens_on_Si": 0.64, "share_of_its_oxygens_on_Hf": 0.57}, "Ti": {"effective_coordination_number": 4.89, "oxygen_bond_angstrom": 1.896, "share_of_its_oxygens_on_Si": 0.44, "share_of_its_oxygens_on_Hf": 0.5}}, "Si_O_Si_bridges": 41, "oxygens_on_one_Si": 14, "O_O_bonds": 0}, "structure_from_the_learned_potentials": {"cell_angstrom": [10.5, 10.5, 28.0], "elements": "O O O O O O O O O Si O O Si Si O Si Si Si O O O O O O O Si O O O O O Si O O O O O O O O O O Si Si Si O Si O O O Si O O O Si Si O O Si Si Si O Si O Si Si O O Si O Si Si O Hf O O Hf Hf Hf O O Hf Hf O O O O Hf O O O O Hf Hf Hf Hf Hf O O O O Hf Hf O O O Hf O Hf O O O Hf Hf O O Hf O O Hf O Hf O O O Hf Hf O O O O O O Hf O O O O O O O O O O O O Ti Li Ti Li O O Ti O O O Li O Li O O Ti", "tags": "011011101101010001010010001001110010000111001101111111010001000001001111211122121221111211221111112221122222122211212222221212211111221222121111111111111111111111", "positions_angstrom": [[2.528, 2.356, 7.748], [2.496, 8.33, 10.892], [8.4, 9.8, 10.546], [9.384, 2.866, 5.475], [0.672, 1.615, 12.806], [0.33, 4.13, 11.932], [7.197, 2.419, 12.797], [5.701, 1.542, 8.133], [4.549, 1.808, 10.399], [1.494, 7.55, 9.92], [9.777, 0.232, 5.744], [1.209, 6.117, 10.598], [1.121, 2.605, 8.522], [7.877, 2.962, 11.434], [4.651, 5.591, 5.205], [5.046, 5.304, 8.359], [5.757, 1.38, 6.52], [9.084, 8.756, 9.486], [10.267, 6.33, 7.56], [7.983, 7.557, 9.298], [6.161, 8.542, 7.862], [0.676, 4.146, 8.365], [5.081, 4.648, 12.656], [8.3, 8.687, 6.193], [2.06, 7.514, 8.346], [2.782, 2.344, 6.129], [5.873, 9.93, 14.458], [6.246, 7.569, 5.42], [6.214, 5.723, 7.327], [0.009, 8.247, 10.003], [3.398, 9.176, 13.326], [10.329, 5.511, 11.257], [2.756, 3.814, 5.441], [6.211, 10.37, 6.046], [7.677, 4.514, 11.833], [10.495, 1.789, 7.68], [9.468, 9.701, 8.199], [2.093, 6.323, 6.036], [4.251, 1.66, 5.907], [6.064, 8.628, 10.615], [1.101, 2.177, 10.078], [2.75, 3.002, 11.949], [6.706, 8.83, 6.366], [8.045, 3.649, 6.061], [2.41, 9.404, 12.11], [7.148, 2.36, 10.093], [3.29, 5.213, 6.024], [4.266, 1.514, 13.07], [9.328, 2.297, 11.114], [5.222, 6.573, 9.378], [0.194, 0.254, 13.564], [5.393, 3.995, 9.203], [6.418, 0.264, 12.061], [9.606, 6.365, 12.429], [1.117, 7.121, 7.074], [7.115, 9.416, 11.6], [1.428, 1.684, 5.48], [7.371, 4.934, 5.233], [9.78, 4.975, 8.326], [0.426, 2.581, 11.537], [6.162, 5.963, 5.722], [6.855, 2.518, 6.085], [9.676, 9.382, 6.628], [8.59, 4.231, 7.501], [10.389, 1.69, 6.048], [6.322, 7.777, 9.272], [3.717, 4.89, 7.554], [0.492, 8.458, 6.383], [3.517, 1.62, 11.606], [9.401, 5.216, 9.892], [5.65, 2.44, 9.457], [7.92, 2.685, 15.966], [3.616, 9.047, 22.795], [4.034, 9.014, 15.215], [1.566, 2.326, 17.91], [7.248, 8.254, 16.088], [1.867, 2.646, 22.365], [1.867, 7.895, 22.362], [9.206, 5.942, 14.774], [7.118, 6.606, 22.731], [3.939, 10.016, 19.115], [3.616, 5.231, 21.264], [5.367, 7.894, 22.363], [10.09, 0.151, 19.035], [7.23, 4.967, 19.166], [4.91, 8.266, 17.1], [4.364, 6.949, 14.932], [0.12, 10.482, 21.264], [0.652, 0.15, 15.117], [4.317, 2.432, 17.943], [0.114, 3.797, 22.788], [5.365, 9.362, 20.975], [3.17, 0.804, 17.848], [5.551, 8.628, 18.919], [5.53, 3.984, 18.454], [0.433, 8.715, 16.23], [7.912, 9.596, 14.859], [9.997, 7.83, 17.877], [0.118, 6.608, 22.731], [3.618, 1.357, 22.737], [1.867, 4.111, 20.973], [8.801, 6.093, 18.536], [6.058, 6.689, 15.93], [8.869, 9.366, 20.971], [1.869, 1.384, 20.783], [8.87, 6.636, 20.777], [8.867, 2.644, 22.358], [0.118, 9.049, 22.789], [0.064, 1.067, 17.32], [7.114, 3.795, 22.784], [5.363, 1.383, 20.777], [7.118, 1.356, 22.728], [8.68, 9.306, 18.507], [1.873, 4.237, 18.588], [5.367, 6.634, 20.779], [0.634, 5.868, 15.038], [5.365, 2.645, 22.358], [8.866, 4.114, 20.97], [8.872, 1.386, 20.775], [0.116, 5.23, 21.263], [1.869, 6.633, 20.779], [7.117, 10.479, 21.262], [9.344, 2.451, 16.673], [3.617, 3.798, 22.79], [5.484, 3.026, 14.525], [7.116, 5.231, 21.262], [3.617, 10.48, 21.268], [0.082, 5.085, 19.059], [1.508, 10.103, 17.371], [3.95, 0.331, 16.134], [3.672, 4.769, 19.216], [2.19, 8.027, 15.648], [1.87, 9.359, 20.971], [8.868, 7.898, 22.359], [7.406, 7.654, 18.781], [3.616, 6.606, 22.735], [0.117, 1.356, 22.734], [5.364, 4.112, 20.968], [2.909, 4.522, 14.519], [7.117, 9.047, 22.788], [7.64, 8.488, 12.799], [9.136, 10.071, 16.663], [7.355, 1.266, 15.234], [6.886, 10.131, 19.012], [0.868, 9.487, 12.7], [8.215, 3.846, 14.812], [2.428, 6.038, 15.447], [8.722, 1.086, 9.697], [3.899, 3.566, 13.432], [5.35, 1.951, 16.372], [8.45, 5.855, 16.602], [6.798, 3.017, 17.081], [6.025, 1.141, 13.662], [9.13, 0.016, 13.468], [2.247, 5.4, 17.071], [9.554, 8.041, 14.813], [9.7, 8.296, 12.82], [7.083, 5.994, 14.166], [7.617, 6.564, 12.283], [2.683, 0.295, 11.331], [5.361, 5.362, 17.134], [6.673, 4.226, 13.535]]}, "structure_after_r2SCAN": {"cell_angstrom": [10.5, 10.5, 28.0], "elements": "O O O O O O O O O Si O O Si Si O Si Si Si O O O O O O O Si O O O O O Si O O O O O O O O O O Si Si Si O Si O O O Si O O O Si Si O O Si Si Si O Si O Si Si O O Si O Si Si O Hf O O Hf Hf Hf O O Hf Hf O O O O Hf O O O O Hf Hf Hf Hf Hf O O O O Hf Hf O O O Hf O Hf O O O Hf Hf O O Hf O O Hf O Hf O O O Hf Hf O O O O O O Hf O O O O O O O O O O O O Ti Li Ti Li O O Ti O O O Li O Li O O Ti", "tags": "011011101101010001010010001001110010000111001101111111010001000001001111211122121221111211221111112221122222122211212222221212211111221222121111111111111111111111", "positions_angstrom": [[2.528, 2.356, 7.748], [2.563, 8.261, 10.851], [8.427, 9.77, 10.517], [9.384, 2.866, 5.475], [0.77, 1.57, 12.775], [0.395, 4.093, 11.902], [7.251, 2.362, 12.726], [5.701, 1.542, 8.133], [4.683, 1.802, 10.438], [1.517, 7.519, 9.912], [9.777, 0.232, 5.744], [1.246, 6.066, 10.537], [1.121, 2.605, 8.522], [7.97, 2.92, 11.4], [4.651, 5.591, 5.205], [5.046, 5.304, 8.359], [5.757, 1.38, 6.52], [9.104, 8.724, 9.472], [10.267, 6.33, 7.56], [7.999, 7.532, 9.256], [6.161, 8.542, 7.862], [0.676, 4.146, 8.365], [5.188, 4.569, 12.626], [8.3, 8.687, 6.193], [2.06, 7.514, 8.346], [2.782, 2.344, 6.129], [6.022, 9.837, 14.388], [6.246, 7.569, 5.42], [6.214, 5.723, 7.327], [0.029, 8.212, 9.985], [3.536, 9.104, 13.244], [10.38, 5.467, 11.226], [2.756, 3.814, 5.441], [6.211, 10.37, 6.046], [7.807, 4.469, 11.816], [10.495, 1.789, 7.68], [9.468, 9.701, 8.199], [2.093, 6.323, 6.036], [4.251, 1.66, 5.907], [6.09, 8.609, 10.599], [1.165, 2.153, 10.057], [2.837, 2.936, 11.927], [6.706, 8.83, 6.366], [8.045, 3.649, 6.061], [2.532, 9.352, 12.05], [7.252, 2.377, 10.022], [3.29, 5.213, 6.024], [4.342, 1.424, 13.063], [9.413, 2.24, 11.093], [5.215, 6.574, 9.365], [0.308, 0.187, 13.499], [5.424, 3.993, 9.185], [6.482, 0.221, 12.015], [9.693, 6.346, 12.386], [1.117, 7.121, 7.074], [7.164, 9.364, 11.584], [1.428, 1.684, 5.48], [7.371, 4.934, 5.233], [9.78, 4.975, 8.326], [0.512, 2.541, 11.524], [6.162, 5.963, 5.722], [6.855, 2.518, 6.085], [9.676, 9.382, 6.628], [8.59, 4.231, 7.501], [10.389, 1.69, 6.048], [6.334, 7.763, 9.264], [3.717, 4.89, 7.554], [0.492, 8.458, 6.383], [3.614, 1.559, 11.6], [9.416, 5.202, 9.885], [5.727, 2.447, 9.453], [8.091, 2.578, 15.878], [3.852, 8.925, 22.658], [4.2, 8.919, 15.131], [1.761, 2.244, 17.788], [7.442, 8.151, 16.003], [2.103, 2.524, 22.228], [2.104, 7.773, 22.225], [9.368, 5.917, 14.691], [7.355, 6.484, 22.594], [4.148, 9.888, 18.988], [3.852, 5.109, 21.127], [5.603, 7.772, 22.226], [10.333, 0.031, 18.915], [7.46, 4.845, 19.034], [5.101, 8.135, 16.994], [4.536, 6.853, 14.83], [0.357, 10.359, 21.127], [0.787, 0.078, 15.036], [4.504, 2.318, 17.873], [0.351, 3.675, 22.651], [5.602, 9.239, 20.838], [3.355, 0.7, 17.765], [5.769, 8.504, 18.822], [5.745, 3.849, 18.381], [0.618, 8.624, 16.146], [8.07, 9.523, 14.822], [10.2, 7.723, 17.77], [0.354, 6.485, 22.594], [3.854, 1.235, 22.6], [2.104, 3.988, 20.836], [9.026, 5.976, 18.433], [6.207, 6.604, 15.883], [9.106, 9.243, 20.834], [2.105, 1.262, 20.646], [9.106, 6.514, 20.64], [9.103, 2.522, 22.221], [0.354, 8.926, 22.652], [0.264, 0.985, 17.209], [7.35, 3.673, 22.647], [5.6, 1.26, 20.64], [7.354, 1.233, 22.591], [8.901, 9.196, 18.429], [2.101, 4.133, 18.489], [5.603, 6.511, 20.642], [0.801, 5.845, 14.937], [5.602, 2.523, 22.221], [9.103, 3.992, 20.833], [9.109, 1.263, 20.638], [0.353, 5.108, 21.126], [2.106, 6.51, 20.642], [7.354, 10.357, 21.125], [9.544, 2.351, 16.517], [3.853, 3.676, 22.654], [5.596, 2.937, 14.496], [7.352, 5.108, 21.126], [3.853, 10.358, 21.131], [0.306, 4.97, 18.933], [1.699, 10.014, 17.238], [4.136, 0.231, 16.052], [3.905, 4.678, 19.08], [2.379, 7.952, 15.561], [2.106, 9.237, 20.834], [9.105, 7.775, 22.222], [7.607, 7.532, 18.666], [3.853, 6.483, 22.598], [0.354, 1.234, 22.598], [5.601, 3.99, 20.831], [3.032, 4.402, 14.502], [7.354, 8.924, 22.651], [7.733, 8.406, 12.728], [9.313, 9.979, 16.587], [7.506, 1.175, 15.137], [7.105, 10.011, 18.89], [0.994, 9.444, 12.622], [8.315, 3.75, 14.731], [2.597, 5.973, 15.371], [8.775, 1.028, 9.713], [4.029, 3.477, 13.414], [5.501, 1.859, 16.311], [8.645, 5.761, 16.502], [6.994, 2.857, 17.025], [6.125, 1.062, 13.64], [9.251, -0.08, 13.371], [2.42, 5.356, 16.993], [9.716, 7.993, 14.722], [9.799, 8.268, 12.753], [7.226, 5.924, 14.094], [7.708, 6.512, 12.276], [2.806, 0.235, 11.246], [5.581, 5.178, 16.998], [6.793, 4.166, 13.508]]}, "run_times": ["melt and quench of 2 cells with the learned potential PET-MAD, 64 runs (162 atoms): 2,114 to 5,623 s each on 4 vCPUs (AMD EPYC, Intel Xeon).", "r²SCAN relaxation, 128 runs (162 atoms): 72 to 1,006 s each on 16 vCPUs (AMD EPYC, Intel Xeon).", "HSE06 single point, 4 runs (162 atoms): 407 to 1,090 s each on 16 vCPUs (AMD EPYC, Intel Xeon)."]}